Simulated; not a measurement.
{"formula": "Ca2Pt3CuGe4", "space_group": "P-4m2", "property": "relaxed structure and formation energy", "method": {"name": "r²SCAN", "program": "our DFT code", "known_error": "On alloys and other crystals with few anions or none in our tests, it missed measured formation enthalpies by 0.05 eV per atom and volumes by 1.5% on average. Its competing phases and elements may have used any of our builds. Put on one zero, their energies agreed within 0.13 meV per atom in nine of ten, but about one magnetic run in fifty ended in another state."}, "notes": ["A learned potential took the relaxation's first steps, and DFT finished it. No distortion of lower symmetry was looked for, except any that an order of spins or orbitals brings, so the crystal may be unstable against one.", "The values with spin–orbit coupling rest on a further run, with no atom moved. All the others leave it out. In our tests on six compounds, our DFT code and VASP differed by 0.01 eV per atom on average in the coupling's effect on the formation energy.", "The hull is built from a list of measured and predicted phases of these elements, in the same method. Most of those were relaxed by a learned potential and then loosely by DFT, which in a few left the potential's cell as it was.", "In our tests the cohesive energies of 22 transition metals missed by 0.4 eV per atom on average, and a compound carries its elements' errors in proportion.", "The states at the Fermi level are averaged over about 0.1 eV.", "A label such as Pt1 counts that element's sites, in the structure's order.", "The formation energy is relative to fcc Ca, fcc Pt, fcc Cu and diamond Ge.", "Our list of phases has no other structure of this formula, so none was compared."], "structure": {"cell": {"a": 4.276, "c": 10.123}, "sites": [["Ca", "2g", 0, 0.5, 0.2479], ["Pt", "1a", 0, 0, 0], ["Pt", "2g", 0, 0.5, 0.6283], ["Cu", "1b", 0.5, 0.5, 0], ["Ge", "1c", 0.5, 0.5, 0.5], ["Ge", "1d", 0, 0, 0.5], ["Ge", "2g", 0, 0.5, 0.8722]], "relaxed_in": "r²SCAN", "before_relaxation": {"source": "a calculated one from the Alexandria database", "space_group": "P-4m2", "cell": {"a": 4.302, "c": 10.3}, "sites": [["Ca", "2g", 0, 0.5, 0.2468], ["Pt", "1a", 0, 0, 0], ["Pt", "2g", 0, 0.5, 0.6302], ["Cu", "1b", 0.5, 0.5, 0], ["Ge", "1c", 0.5, 0.5, 0.5], ["Ge", "1d", 0, 0, 0.5], ["Ge", "2g", 0, 0.5, 0.8725]]}}, "values": {"formation_energy_eV_per_atom": -0.727, "energy_above_hull_meV_per_atom": 12, "cohesive_energy_eV_per_atom": 4.79, "band_gap_eV": 0.0, "states_at_fermi_level_per_eV_per_atom": 0.4, "unenhanced_sommerfeld_coefficient_mJ_per_K2_per_mol_of_atoms": 0.93, "density_g_per_cm3": 9.15, "volume_Å3_per_atom": 18.51, "magnetic_order": "none", "formation_energy_with_spin_orbit_eV_per_atom": -0.716, "band_gap_with_spin_orbit_eV": 0.0, "states_at_fermi_level_with_spin_orbit_per_eV_per_atom": 0.39, "dimensions_of_bonding": 3, "is_polar": false, "nearest_neighbours_Å": {"Pt–Ge": 2.47, "Cu–Ge": 2.5, "Ca–Ge": 3.26}, "neighbours": {"Ca": "8 Ge (4 at 3.26 and 4 at 3.33 Å), 6 Pt (4 at 3.27 and 2 at 3.30 Å) and 2 Cu at 3.30 Å [1 more Ge at 3.80 Å]", "Pt1": "4 Ge at 2.50 Å, 4 Cu at 3.02 Å and 4 Ca at 3.30 Å", "Pt2": "5 Ge (1 at 2.47 and 4 at 2.50 Å) and 4 Ca at 3.27 Å", "Cu": "4 Ge at 2.50 Å, 4 Pt at 3.02 Å and 4 Ca at 3.30 Å", "Ge1 and Ge2": "4 Pt at 2.50 Å, 4 Ge at 3.02 Å and 4 Ca at 3.33 Å [distorted cuboctahedron]", "Ge3": "3 Pt (1 at 2.47 and 2 at 2.50 Å), 2 Cu at 2.50 Å and 4 Ca at 3.26 Å [1 more Ca at 3.80 Å]"}, "shortest_distances_of_other_pairs_Å": {"Pt–Pt": 3.99}, "lowest_mixture_of_other_formulas": [{"formula": "CaPt2Ge2", "space_group": "P2_1/c", "share_of_atoms": 0.75, "formation_energy_eV_per_atom": -0.848, "structure_is_from": "OQMD"}, {"formula": "CaCu2Ge2", "space_group": "I4/mmm", "share_of_atoms": 0.25, "formation_energy_eV_per_atom": -0.414, "structure_is_from": "the Materials Project"}], "energy_above_that_mixture_meV_per_atom": 12}, "notes_on_the_results": {"notes": ["No lower state came from starting with parallel spins."]}, "run_times": {"relaxation_and_ground_state": ["The learned potential PET-MAD, first guess at the structure, which DFT may not use (10 atoms): 12 s on 4 vCPUs (AMD EPYC).", "Our DFT code, r²SCAN single point, 5 runs (10 atoms): from 13 s (192 k-points, light settings) to 29 s (486 k-points) on 4 vCPUs (AMD EPYC), summing to 1.7 min.", "Our DFT code, r²SCAN relaxation (10 atoms, 196 k-points, 4 steps): 22 s on 4 vCPUs (AMD EPYC).", "Our DFT code, r²SCAN relaxation (10 atoms, 486 k-points, 4 steps): 19 s on 16 vCPUs (AMD EPYC).", "Our DFT code, r²SCAN single point with band energies (10 atoms, 256 k-points, bands at 126 k-points): 17 s on 16 vCPUs (AMD EPYC).", "Our DFT code, r²SCAN single point with density of states (10 atoms, 147 k-points, 1,176-point k-mesh for the density of states): 43 s on 4 vCPUs (AMD EPYC).", "Our DFT code, r²SCAN+SOC single point with density of states (10 atoms, 147 k-points, 1,176-point k-mesh for the density of states): 47 s on 16 vCPUs (AMD EPYC).", "Together these used 34 vCPU-minutes."]}}